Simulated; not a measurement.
{"series": "On surfaces of HfO₂ that end in a halide, HBr hands one Br to a metal atom, and leaves with one of the surface's halogen atoms", "what_changes": "the face or the site", "about": "These values are gathered from the members' own records, and the series may have further members that aren't given here. A pair of members is compared in the methods that have both. The methods disagree on it if two put it in opposite orders, each by more than any stated margin, and it's otherwise too close to tell if one is within that margin. Signs are counted likewise. A percentage is null where the mean size is within the margin. Agreement between methods doesn't show that they're right.", "quantities": [{"quantity": "the largest rise on the whole way from the reactants to the products, any desorption included, in eV", "methods_and_checks": ["A model of a step in thermal atomic layer etching. Materials and reagents are varied systematically, so this pair needn't be a known or workable etch. A star marks what is bound to the surface. Each gas is the one written molecule, though some would condense or form dimers, as those of Al and Ga do strongly. Plane-wave PAW DFT on slabs in the DFT code, with no zero-point terms. A learned potential proposed the structures, r²SCAN+rVV10 converged them, and any other method is a single point on those. This sort missed our check against the temperatures at which chlorosilanes begin to exchange Cl for F on fluoride powders, which tests only an order. Over 14 cases, the path's highest point over the free reagent in r²SCAN+rVV10 put 16 of 22 like pairs (73%) in the measured order, where the mark was 75% and chance gives 50%. No other reagent or sort of surface was tested. Si(CH₃)₄, which doesn't react, lay above SiCl₄ on 5 of the 5 fluorides that have both values, where the mark was 5 of 6. No single step's measured barrier was found. RPBE has no dispersion term, so can put a state that dispersion binds, as it does a large adsorbed molecule, far too high. The methods' agreement is therefore also counted without it. A search with twice the effort and another seed led DFT to a highest saddle or a product over 0.1 eV lower in 8 of 28 repeated cases (by up to 1.19 eV), and to another sort of outcome in 3. On bare oxides alone, it found a lower one in 4 of 7. "], "members": [{"member": "amorphous HfO₂ with 6.7 F per nm²", "note": "F* + HBr → Br* + HF. H goes to a bridging F that isn't bonded to that Hf atom. The path was followed only to where the leaving halogen is still bonded to the surface, so a saddle may follow, and the rise may be larger. The whole face can rebuild to a lower form. Its starting surface lies 0.2 eV above its lowest form. In r²SCAN+rVV10 it is the leaving molecule's desorption (with any later settling of the surface), after the exchange, from the most strongly bound state that a separate search found, into which no path was calculated. Along the path alone it's 0.80 eV. No saddle was found on its path. Its own record lists a doubt. ", "r²SCAN+rVV10": 1.07, "HSE06-D3(BJ)": 0.97, "rev-vdW-DF2": 0.91, "RPBE": 0.57, "ωB97M-V": 0.93}, {"member": "chlorinated monoclinic HfO₂(-111), with 9.2 Cl per nm²", "note": "Cl* + HBr → Br* + HCl. H goes to a bridging Cl of the same Hf atom. It's on the prepared surface, which can rebuild to a lower form. Its own record lists a doubt.", "r²SCAN+rVV10": 1.56, "HSE06-D3(BJ)": 1.55, "rev-vdW-DF2": 1.47, "RPBE": 1.62, "ωB97M-V": 1.8}, {"member": "fluorinated monoclinic HfO₂(-111), with 18.3 F per nm²", "note": "F* + HBr → Br* + HF. H goes to a bridging F that isn't bonded to that Hf atom. A learned potential found a lower route with no saddle. The path also pulls the metal atom from its site. In r²SCAN+rVV10 this path's own products lie 0.5 eV above the saddle. No path was converged up to one of its minima, so a higher saddle may lie there. Other bonds have also changed by the path's end. In r²SCAN+rVV10 another proposed path, which wasn't followed, has a saddle 0.3 eV lower. It's on the prepared surface, which can rebuild to a lower form. Its path ends far above the lowest product."}], "agreement": {"margin": 0.03, "all methods but RPBE": {"on_each_member's_sign": {"agree": 2, "disagree": 0}, "on_each_pair's_order": {"agree": 1, "disagree": 0}}, "all methods": {"on_each_member's_sign": {"agree": 2, "disagree": 0}, "on_each_pair's_order": {"agree": 1, "disagree": 0}}, "HSE06-D3(BJ) against r²SCAN+rVV10": {"on_each_member's_sign": {"agree": 2, "disagree": 0}, "on_each_pair's_order": {"agree": 1, "disagree": 0}, "mean_difference": -0.055, "mean_absolute_difference_as_percent_of_the_mean_size": 4.2, "mean_absolute_difference_in_changes_between_members_as_percent_of_their_mean_size": 18.4}, "rev-vdW-DF2 against r²SCAN+rVV10": {"on_each_member's_sign": {"agree": 2, "disagree": 0}, "on_each_pair's_order": {"agree": 1, "disagree": 0}, "mean_difference": -0.125, "mean_absolute_difference_as_percent_of_the_mean_size": 9.5, "mean_absolute_difference_in_changes_between_members_as_percent_of_their_mean_size": 14.3}, "ωB97M-V against r²SCAN+rVV10": {"on_each_member's_sign": {"agree": 2, "disagree": 0}, "on_each_pair's_order": {"agree": 1, "disagree": 0}, "mean_difference": 0.05, "mean_absolute_difference_as_percent_of_the_mean_size": 14.4, "mean_absolute_difference_in_changes_between_members_as_percent_of_their_mean_size": 77.6}, "RPBE against r²SCAN+rVV10": {"on_each_member's_sign": {"agree": 2, "disagree": 0}, "on_each_pair's_order": {"agree": 1, "disagree": 0}, "mean_difference": -0.22, "mean_absolute_difference_as_percent_of_the_mean_size": 21.3, "mean_absolute_difference_in_changes_between_members_as_percent_of_their_mean_size": 114.3}}}, {"quantity": "the adsorption energy, in eV", "methods_and_checks": ["A model of a step in thermal atomic layer etching. Materials and reagents are varied systematically, so this pair needn't be a known or workable etch. A star marks what is bound to the surface. Each gas is the one written molecule, though some would condense or form dimers, as those of Al and Ga do strongly. Plane-wave PAW DFT on slabs in the DFT code, with no zero-point terms. A learned potential proposed the structures, r²SCAN+rVV10 converged them, and any other method is a single point on those. This sort missed our check against the temperatures at which chlorosilanes begin to exchange Cl for F on fluoride powders, which tests only an order. Over 14 cases, the path's highest point over the free reagent in r²SCAN+rVV10 put 16 of 22 like pairs (73%) in the measured order, where the mark was 75% and chance gives 50%. No other reagent or sort of surface was tested. Si(CH₃)₄, which doesn't react, lay above SiCl₄ on 5 of the 5 fluorides that have both values, where the mark was 5 of 6. No single step's measured barrier was found. RPBE has no dispersion term, so can put a state that dispersion binds, as it does a large adsorbed molecule, far too high. The methods' agreement is therefore also counted without it. A search with twice the effort and another seed led DFT to a highest saddle or a product over 0.1 eV lower in 8 of 28 repeated cases (by up to 1.19 eV), and to another sort of outcome in 3. On bare oxides alone, it found a lower one in 4 of 7. "], "members": [{"member": "amorphous HfO₂ with 6.7 F per nm²", "note": "F* + HBr → Br* + HF. The whole face can rebuild to a lower form. Its starting surface lies 0.2 eV above its lowest form. Its own record lists a doubt.", "r²SCAN+rVV10": -0.64, "HSE06-D3(BJ)": -0.67, "rev-vdW-DF2": -0.49, "RPBE": -0.08, "ωB97M-V": -0.46}, {"member": "chlorinated monoclinic HfO₂(-111), with 9.2 Cl per nm²", "note": "Cl* + HBr → Br* + HCl. It's on the prepared surface, which can rebuild to a lower form. Its own record lists a doubt.", "r²SCAN+rVV10": -0.28, "HSE06-D3(BJ)": -0.35, "rev-vdW-DF2": -0.26, "RPBE": 0.06, "ωB97M-V": -0.27}, {"member": "fluorinated monoclinic HfO₂(-111), with 18.3 F per nm²", "note": "F* + HBr → Br* + HF. It's on the prepared surface, which can rebuild to a lower form. Its own record lists a doubt.", "r²SCAN+rVV10": -0.37, "HSE06-D3(BJ)": -0.39, "rev-vdW-DF2": -0.25, "RPBE": 0.28, "ωB97M-V": -0.39}], "agreement": {"margin": 0.03, "all methods but RPBE": {"on_each_member's_sign": {"agree": 3, "disagree": 0}, "on_each_pair's_order": {"agree": 2, "disagree": 0, "too_close_to_tell": 1}}, "all methods": {"on_each_member's_sign": {"agree": 1, "disagree": 2}, "on_each_pair's_order": {"agree": 2, "disagree": 1}}, "HSE06-D3(BJ) against r²SCAN+rVV10": {"on_each_member's_sign": {"agree": 3, "disagree": 0}, "on_each_pair's_order": {"agree": 3, "disagree": 0}, "mean_difference": -0.04, "mean_absolute_difference_as_percent_of_the_mean_size": 9.3, "mean_absolute_difference_in_changes_between_members_as_percent_of_their_mean_size": 13.9}, "rev-vdW-DF2 against r²SCAN+rVV10": {"on_each_member's_sign": {"agree": 3, "disagree": 0}, "on_each_pair's_order": {"agree": 2, "disagree": 0, "too_close_to_tell": 1}, "mean_difference": 0.0967, "mean_absolute_difference_as_percent_of_the_mean_size": 22.5, "mean_absolute_difference_in_changes_between_members_as_percent_of_their_mean_size": 36.1}, "ωB97M-V against r²SCAN+rVV10": {"on_each_member's_sign": {"agree": 3, "disagree": 0}, "on_each_pair's_order": {"agree": 3, "disagree": 0}, "mean_difference": 0.0567, "mean_absolute_difference_as_percent_of_the_mean_size": 16.3, "mean_absolute_difference_in_changes_between_members_as_percent_of_their_mean_size": 55.6}, "RPBE against r²SCAN+rVV10": {"on_each_member's_sign": {"agree": 1, "disagree": 2}, "on_each_pair's_order": {"agree": 2, "disagree": 1}, "mean_difference": 0.517, "mean_absolute_difference_as_percent_of_the_mean_size": 120.2, "mean_absolute_difference_in_changes_between_members_as_percent_of_their_mean_size": 86.1}}}, {"quantity": "the reaction energy, in eV", "methods_and_checks": ["A model of a step in thermal atomic layer etching. Materials and reagents are varied systematically, so this pair needn't be a known or workable etch. A star marks what is bound to the surface. Each gas is the one written molecule, though some would condense or form dimers, as those of Al and Ga do strongly. Plane-wave PAW DFT on slabs in the DFT code, with no zero-point terms. A learned potential proposed the structures, r²SCAN+rVV10 converged them, and any other method is a single point on those. This sort missed our check against the temperatures at which chlorosilanes begin to exchange Cl for F on fluoride powders, which tests only an order. Over 14 cases, the path's highest point over the free reagent in r²SCAN+rVV10 put 16 of 22 like pairs (73%) in the measured order, where the mark was 75% and chance gives 50%. No other reagent or sort of surface was tested. Si(CH₃)₄, which doesn't react, lay above SiCl₄ on 5 of the 5 fluorides that have both values, where the mark was 5 of 6. No single step's measured barrier was found. RPBE has no dispersion term, so can put a state that dispersion binds, as it does a large adsorbed molecule, far too high. The methods' agreement is therefore also counted without it. A search with twice the effort and another seed led DFT to a highest saddle or a product over 0.1 eV lower in 8 of 28 repeated cases (by up to 1.19 eV), and to another sort of outcome in 3. On bare oxides alone, it found a lower one in 4 of 7. "], "members": [{"member": "amorphous HfO₂ with 6.7 F per nm²", "note": "F* + HBr → Br* + HF. The whole face can rebuild to a lower form. The surfaces before and after are each in the lowest form that was found with the ligand on that atom, and not the path's own. Any moves count from a rebuilt surface, 0.21 eV below the prepared one in r²SCAN+rVV10, in which the Hf atom has 5 F and 1 O as neighbours. An O and an F beside that atom have traded sites. Its own record lists a doubt.", "r²SCAN+rVV10": 0.17, "rev-vdW-DF2": 0.16, "RPBE": 0.26, "HSE06-D3(BJ)": -0.06, "ωB97M-V": 0.15}, {"member": "chlorinated monoclinic HfO₂(-111), with 9.2 Cl per nm²", "note": "No reliable value was found."}, {"member": "fluorinated monoclinic HfO₂(-111), with 18.3 F per nm²", "note": "F* + HBr → Br* + HF. It's on the prepared surface, which can rebuild to a lower form. The surface after is in the lowest form that was found with the ligand on that atom, and not the path's own. r²SCAN+rVV10 chose that product, and in RPBE the path's own is lower. Its own record lists a doubt.", "r²SCAN+rVV10": 0.47, "rev-vdW-DF2": 0.47, "RPBE": 0.65, "HSE06-D3(BJ)": 0.27, "ωB97M-V": 0.42}], "agreement": {"margin": 0.03, "all methods but RPBE": {"on_each_member's_sign": {"agree": 1, "disagree": 1}, "on_each_pair's_order": {"agree": 1, "disagree": 0}}, "all methods": {"on_each_member's_sign": {"agree": 1, "disagree": 1}, "on_each_pair's_order": {"agree": 1, "disagree": 0}}, "rev-vdW-DF2 against r²SCAN+rVV10": {"on_each_member's_sign": {"agree": 2, "disagree": 0}, "on_each_pair's_order": {"agree": 1, "disagree": 0}, "mean_difference": -0.005, "mean_absolute_difference_as_percent_of_the_mean_size": 1.6, "mean_absolute_difference_in_changes_between_members_as_percent_of_their_mean_size": 3.3}, "HSE06-D3(BJ) against r²SCAN+rVV10": {"on_each_member's_sign": {"agree": 1, "disagree": 1}, "on_each_pair's_order": {"agree": 1, "disagree": 0}, "mean_difference": -0.215, "mean_absolute_difference_as_percent_of_the_mean_size": 67.2, "mean_absolute_difference_in_changes_between_members_as_percent_of_their_mean_size": 10.0}, "ωB97M-V against r²SCAN+rVV10": {"on_each_member's_sign": {"agree": 2, "disagree": 0}, "on_each_pair's_order": {"agree": 1, "disagree": 0}, "mean_difference": -0.035, "mean_absolute_difference_as_percent_of_the_mean_size": 10.9, "mean_absolute_difference_in_changes_between_members_as_percent_of_their_mean_size": 10.0}, "RPBE against r²SCAN+rVV10": {"on_each_member's_sign": {"agree": 2, "disagree": 0}, "on_each_pair's_order": {"agree": 1, "disagree": 0}, "mean_difference": 0.135, "mean_absolute_difference_as_percent_of_the_mean_size": 42.2, "mean_absolute_difference_in_changes_between_members_as_percent_of_their_mean_size": 30.0}}}]}